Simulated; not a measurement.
{"formula": "UNi2Ru", "space_group": "P4/mmm", "property": "orbital make-up of the electronic states", "method": {"name": "r²SCAN, with Löwdin's projections of the states", "program": "our DFT code", "known_error": "In our tests on 61 crystals, our DFT code and VASP agreed within 0.05 eV on a centre and 1 point on a share nine times in ten, but another choice of orbitals often changes a share by 10 to 60% of itself, and typically moves a centre by 0.1 eV, or by 0.3 for an early metal's d and 0.7 for a metal's p."}, "notes": ["Our DFT code projects the states on free atoms' orbitals, made orthogonal by Löwdin's method, and our own script averages over energy, so counts and shares are approximate.", "A shell's centre is the mean energy of the middle 80% of its filled states, over all its element's atoms, and its marks are the means around their 10% and 90% points. Its count includes its share of the bonds, so a formally empty shell has one too.", "Energies are from the Fermi level, and states are counted down to −12 eV, or −17 for U 6d. A shell may have gaps between its marks, so its centre is a mean and needn't be a level. Weight in a distant band can pull a mark far out, and the centre too.", "In reality the 5f states of U are much changed by spin–orbit coupling and by correlation, which are left out, so their figures are only a rough guide.", "Densities of states are of both spins, and are converged to about 5%, except beside narrow peaks and in dips. Those at the Fermi level are averaged over about 0.1 eV, so beside a steep edge they take in its tail.", "The rest of the states lies in shells that aren't named, such as most elements' outer s, or in no orbital, as between the atoms. Most metals' empty p shells aren't projected on, so their neighbours' counts and shares take in part of that weight.", "The d shell of U is wide enough to take in part of the neighbours' states, so its weight in the filled states and at the Fermi level can be too high.", "The remaining notes are on the crystal's structure and ground state.", "DFT can miss strong correlation in the 5f bands of uranium, so the real states at the Fermi level may be quite different."], "structure": {"cell": {"a": 3.773, "c": 3.978}, "sites": [["U", "1a", 0, 0, 0], ["Ni", "2e", 0, 0.5, 0.5], ["Ru", "1c", 0.5, 0.5, 0]], "relaxed_in": "r²SCAN", "starting_structure": "a calculated one from the Alexandria database"}, "values": {"filled_shells": {"U 6d": {"electrons_per_atom": 3.4, "centre_eV": -3.82, "lower_mark_eV": -5.6, "upper_mark_eV": -1.5}, "U 5f": {"electrons_per_atom": 2.9, "centre_eV": -2.12, "lower_mark_eV": -3.9, "upper_mark_eV": -0.4}, "Ni 3d": {"electrons_per_atom": 8.8, "centre_eV": -2.4, "lower_mark_eV": -4.0, "upper_mark_eV": -1.1}, "Ru 4d": {"electrons_per_atom": 7.2, "centre_eV": -3.2, "lower_mark_eV": -5.1, "upper_mark_eV": -1.2}}, "states_at_the_fermi_level_per_eV_per_atom": 0.42, "mean_states_per_eV_per_atom_in_ranges_from_the_fermi_level": {"−1.5 to 0 eV": 0.91, "−0.3 to 0 eV": 0.27, "0 to 0.3 eV": 1.13, "0 to 1.5 eV": 2.27}, "shares_at_the_fermi_level_percent": {"U 5f": 79, "Ni 3d": 10, "Ru 4d": 4, "U 6d": 3, "the rest": 5}, "states_at_the_fermi_level_per_eV_per_atom_of_its_element": {"U 6d": 0.047, "U 5f": 1.32, "Ni 3d": 0.082, "Ru 4d": 0.074}}, "ground_state": {"method": "r²SCAN", "program": "our DFT code", "energy_above_hull_meV_per_atom": 0, "magnetic_order": "none"}, "notes_on_the_results": {"notes": ["Within 1.5 eV of the Fermi level the density of states, per eV and atom and averaged over about 0.1 eV, is highest (3.87) at +0.80 eV. It stays above half of that from +0.23 to +1.08 eV. Within 1.5 eV of the Fermi level it is lowest (0.25) at −0.15 eV.", "The remaining notes are on the crystal's structure and ground state.", "Spin–orbit coupling takes the ground state's density of states at the Fermi level from 0.42 to 0.33 per eV per atom."]}, "run_times": {"this_property": ["Our DFT code, r²SCAN single point with density of states (4 atoms, 900 k-points, 17×17×17 k-mesh for the density of states): 14 s on 4 vCPUs (AMD EPYC)."]}}